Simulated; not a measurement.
{"formula": "C30H34Co2N4O8", "space_group": "P-1", "property": "one free layer's structure and bands, and the energy to peel it off the crystal", "method": {"name": "r²SCAN+rVV10, with HSE06 for the gap that is marked so", "program": "dft", "known_error": "Layers with moments or a Hubbard U are all but untested against measurement, and in our tests of r²SCAN+rVV10 on others its exfoliation energies lay within the wide scatter of measurements for three crystals and 35% under the one measurement for a fourth, the gaps of 11 monolayers were on average a fifth narrower than tunnelling spectra give on a substrate (which itself narrows them), and the ionisation energies of three dichalcogenides were within 0.15 eV of the usual values on a substrate, so that with the narrow gaps their affinities came out 0.4 to 0.6 eV too large, while wide-gap BN's ionisation energy was 1.5 eV too small. Those tests were all without HSE06."}, "notes": ["Energies are for each Å² that the layer has in the crystal.", "The layers touch through hydrogen atoms and may be held by hydrogen bonds, which hold none of the crystals in our tests.", "Here k is in the reciprocal vectors of the layer's cell.", "The layer's values leave out spin–orbit coupling.", "The free layer keeps the order of spins that it has within the crystal, and no other was tried.", "The shortest contact between the crystal's layers is H–H.", "The layer was relaxed with about 14 Å of vacuum between its images, keeping its symmetry, and wasn't tested for distortions or unstable vibrations. Its cell is converged to about 0.3% by its stress, with any steps made between relaxations in fixed cells.", "The space group and the ground state are the bulk crystal's, as are the sizes of the errors in the later notes, though their warnings about the method hold for the layer too.", "The remaining notes are on the crystal's structure and ground state.", "Without a U, the gap in r²SCAN+rVV10 of a compound with moments on an open d shell can be several times too narrow.", "r²SCAN+rVV10 can choose the wrong magnetic order, or give one to a crystal that really has none."], "caution": "Some of these results are doubtful; see the notes after them.", "values": {"exfoliation_energy_meV_per_Å2": 15.1, "exfoliation_energy_meV_per_atom": 22, "layer_band_gap_eV": 1.68, "layer_gap_is_direct": null, "layer_least_direct_gap_within_one_spin_eV": 1.68, "layer_least_direct_gap_at": "Γ", "layer_band_gap_hse06_eV": 3.94, "layer_ionisation_energy_eV": 4.45, "layer_electron_affinity_eV": 2.77, "layer_magnetic_order": "ferromagnetic", "layer_net_moment_μB_per_formula_unit": 6.0, "layer_thickness_between_outermost_nuclei_Å": 8.59, "layer_strain_when_freed_percent": {"least": -6.9, "greatest": 0.9}, "layer_spacing_in_the_crystal_Å": 6.17, "shortest_contact_between_layers_Å": 2.17}, "structure": {"free_layer": {"layer_group_in_its_standard_setting": "p-1", "cell": {"a": 8.36, "b": 13.052, "gamma": 106.12}, "columns": ["element", "x", "y", "height_Å", "moment_within_its_sphere_μB"], "atoms": [["N", 0.7915, 0.2212, -1.99, 0.0], ["N", 0.226, 0.2779, -1.006, 0.04], ["N", 0.774, 0.7221, 1.006, 0.04], ["N", 0.2085, 0.7788, 1.99, 0.0], ["H", 0.1261, 0.6382, -4.295, 0.0], ["H", 0.1709, 0.5203, -3.779, 0.0], ["H", 0.4247, 0.6749, -3.741, 0.0], ["H", 0.815, 0.5359, -3.644, 0.0], ["H", 0.884, 0.4289, -3.097, 0.0], ["H", 0.6685, 0.0859, -3.079, 0.0], ["H", 0.5507, 0.1728, -2.63, 0.0], ["H", 0.3313, 0.7406, -2.574, 0.0], ["H", 0.4412, 0.9344, -2.312, 0.0], ["H", 0.0088, 0.6587, -2.072, 0.0], ["H", 0.7718, 0.293, -1.819, 0.0], ["H", 0.8611, 0.0315, -1.801, 0.0], ["H", 0.0743, 0.5522, -1.437, 0.0], ["H", 0.0692, 0.3714, -1.354, 0.0], ["H", 0.1381, 0.0121, -1.174, 0.0], ["H", 0.3681, 0.1746, -0.631, 0.0], ["H", 0.3123, 0.8199, -0.413, 0.0], ["H", 0.6877, 0.1801, 0.413, 0.0], ["H", 0.6319, 0.8254, 0.631, 0.0], ["H", 0.8619, 0.9879, 1.174, 0.0], ["H", 0.9308, 0.6286, 1.354, 0.0], ["H", 0.9257, 0.4479, 1.437, 0.0], ["H", 0.1388, 0.9685, 1.801, 0.0], ["H", 0.2282, 0.707, 1.819, 0.0], ["H", 0.9912, 0.3413, 2.072, 0.0], ["H", 0.5588, 0.0656, 2.312, 0.0], ["H", 0.6687, 0.2594, 2.574, 0.0], ["H", 0.4493, 0.8272, 2.63, 0.0], ["H", 0.3315, 0.9141, 3.079, 0.0], ["H", 0.116, 0.5712, 3.097, 0.0], ["H", 0.185, 0.4641, 3.644, 0.0], ["H", 0.5753, 0.3251, 3.741, 0.0], ["H", 0.8291, 0.4797, 3.779, 0.0], ["H", 0.8739, 0.3618, 4.295, 0.0], ["Co", 0.4254, 0.406, -0.596, 2.52], ["Co", 0.5746, 0.594, 0.596, 2.52], ["C", 0.1623, 0.598, -3.433, 0.0], ["C", 0.3328, 0.6619, -2.933, 0.0], ["C", 0.866, 0.5049, -2.771, 0.0], ["C", 0.0298, 0.5824, -2.346, 0.0], ["C", 0.6444, 0.1356, -2.261, 0.0], ["C", 0.3978, 0.6059, -1.818, 0.0], ["C", 0.7313, 0.4846, -1.714, 0.0], ["C", 0.9397, 0.2038, -1.641, 0.0], ["C", 0.9631, 0.1014, -1.593, 0.0], ["C", 0.0781, 0.2901, -1.333, 0.0], ["C", 0.467, 0.9635, -1.295, 0.0], ["C", 0.1178, 0.0903, -1.241, 0.0], ["C", 0.5738, 0.0649, -1.079, 0.0], ["C", 0.2469, 0.1797, -0.946, 0.0], ["C", 0.3933, 0.8993, -0.231, 0.0], ["C", 0.6067, 0.1007, 0.231, 0.0], ["C", 0.7531, 0.8203, 0.946, 0.0], ["C", 0.4262, 0.9351, 1.079, 0.0], ["C", 0.8822, 0.9097, 1.241, 0.0], ["C", 0.533, 0.0365, 1.295, 0.0], ["C", 0.9219, 0.7099, 1.333, 0.0], ["C", 0.0369, 0.8986, 1.593, 0.0], ["C", 0.0603, 0.7962, 1.641, 0.0], ["C", 0.2687, 0.5154, 1.714, 0.0], ["C", 0.6022, 0.3941, 1.818, 0.0], ["C", 0.3556, 0.8644, 2.261, 0.0], ["C", 0.9702, 0.4176, 2.346, 0.0], ["C", 0.134, 0.4951, 2.771, 0.0], ["C", 0.6672, 0.3381, 2.933, 0.0], ["C", 0.8377, 0.402, 3.433, 0.0], ["O", 0.3596, 0.5052, -1.856, 0.04], ["O", 0.6174, 0.3962, -1.772, 0.04], ["O", 0.4869, 0.6623, -0.927, 0.04], ["O", 0.737, 0.5561, -0.866, 0.03], ["O", 0.263, 0.4439, 0.866, 0.03], ["O", 0.5131, 0.3377, 0.927, 0.04], ["O", 0.3826, 0.6038, 1.772, 0.04], ["O", 0.6404, 0.4948, 1.856, 0.04]], "relaxed_in": "r²SCAN+rVV10"}, "bulk_crystal": {"cell": {"a": 8.343, "b": 8.37, "c": 10.159, "alpha": 85, "beta": 79, "gamma": 82.57}, "sites": [["N", "2i", 0.2024, 0.3648, 0.1154], ["N", "2i", 0.2374, 0.6351, 0.7624], ["H", "2i", 0.0346, 0.845, 0.4899], ["H", "2i", 0.0557, 0.3175, 0.5501], ["H", "2i", 0.0575, 0.5299, 0.6999], ["H", "2i", 0.0951, 0.1724, 0.9616], ["H", "2i", 0.0864, -0.0279, 0.6766], ["H", "2i", 0.1161, 0.6913, 0.2183], ["H", "2i", 0.1479, 0.134, 0.7463], ["H", "2i", 0.1969, 0.8787, 0.0135], ["H", "2i", 0.2033, 0.8557, 0.2554], ["H", "2i", 0.2306, 0.4369, 0.1805], ["H", "2i", 0.2847, 0.0316, 0.4608], ["H", "2i", 0.2779, 0.3537, 0.9072], ["H", "2i", 0.382, -0.0136, 0.6], ["H", "2i", 0.4055, 0.7486, 0.8334], ["H", "2i", 0.3625, 0.1119, 0.2158], ["H", "2i", 0.4214, 0.4079, -0.0052], ["H", "2i", 0.4796, 0.1612, 0.7871], ["Co", "2i", 0.4301, 0.5371, 0.6257], ["C", "2i", -0.0019, 0.7925, 0.4068], ["C", "2i", 0.002, 0.228, 0.0388], ["C", "2i", 0.0455, 0.3291, 0.1268], ["C", "2i", 0.0817, 0.6069, 0.7729], ["C", "2i", 0.1297, 0.0911, 0.6521], ["C", "2i", 0.1602, 0.8009, 0.9475], ["C", "2i", 0.1487, 0.7471, 0.3016], ["C", "2i", 0.2776, 0.7297, 0.8479], ["C", "2i", 0.2945, 0.0753, 0.5571], ["C", "2i", 0.284, 0.6385, 0.3547], ["C", "2i", 0.3278, 0.326, 0], ["C", "2i", 0.3691, 0.2328, 0.5308], ["C", "2i", 0.4109, 0.1544, 0.0014], ["C", "2i", 0.4213, 0.062, 0.121], ["C", "2i", 0.4895, 0.0902, 0.8804], ["O", "2i", 0.2861, 0.6339, 0.4781], ["O", "2i", 0.3423, 0.3271, 0.6256], ["O", "2i", 0.392, 0.5598, 0.2703], ["O", "2i", 0.456, 0.2618, 0.4174]], "relaxed_in": "r²SCAN+rVV10", "starting_structure": "a measured one from the Crystallography Open Database"}}, "ground_state": {"method": "r²SCAN+rVV10", "program": "dft", "energy_above_hull_meV_per_atom": 143, "magnetic_order": "ferromagnetic", "kind_of_order_is_decided_in_this_method": false}, "notes_on_the_results": {"notes": ["The layer changes its shape when it's freed, with atoms moving by up to 0.7 Å.", "The layer's gap comes out indirect, with its valence top at k = (0, 0.5) and its conduction bottom at Γ, but by under 0.1 eV, too little for the method to settle.", "In HSE06, by the DFT code, at the same positions and without spin–orbit coupling, the layer's gap is 3.94 eV. The crystal's gap in HSE06 is 3.72 eV.", "The remaining notes are on the crystal's structure and ground state.", "The magnetic order is undecided, since the lowest states are too close to rank with confidence."]}, "run_times": {"this_property": ["r²SCAN+rVV10 single point, 11 runs (78 atoms, spin-polarised): from 26 s (30 k-points) to 52 s (6 k-points, cell with vacuum) on 16 vCPUs (AMD EPYC), summing to 6.4 min.", "r²SCAN+rVV10 relaxation in a fixed cell, 10 runs (78 atoms, spin-polarised): from 78 s (6 k-points, cell with vacuum, 11 steps) to 2.1 min (6 k-points, cell with vacuum, 15 steps) on 16 vCPUs (AMD EPYC), summing to 17 min.", "r²SCAN+rVV10 single point with band energies, 2 runs (78 atoms, 6 k-points, spin-polarised, cell with vacuum): 2.3 min (bands at 47 k-points) and 2.4 min (bands at 43 k-points) on 16 vCPUs (AMD EPYC).", "HSE06 single point with band energies, 2 runs (78 atoms, bands at 1 k-point, spin-polarised): 79 s (12 k-points) and 2.3 min (4 k-points, cell with vacuum) on 32 vCPUs (AMD EPYC).", "Together these used 9.4 vCPU-hours."]}}